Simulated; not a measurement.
{"formula": "Cu3N", "space_group": "Pm-3m", "property": "point defect", "of": {"defect": "Ag on Cu's site"}, "method": {"name": "HSE06 supercell at one k-point, with the atoms held where r²SCAN left them after a search in PBEsol, and corrected for its size", "program": "VASP 6.6.1, with our DFT code for the band gap and the permittivities, and pydefect 0.10.1 for the correction", "known_error": "This sort of defect wasn't checked systematically, but donors' levels deeper than 0.1 eV were 0.3 eV from measured ones on average, and anion vacancies' 0.5 eV."}, "notes": ["Charges from +2 to −2 were calculated, in a supercell of 64 atoms whose images lie 10.7 Å apart. There, at one mean-value k-point, away from Γ, VASP relaxed eleven defect structures with PBEsol, and then, with r²SCAN, the best at each charge that the defect held. A relaxation stops, often at its first step in the second functional, once it is predicted to gain under 4 meV more in the first or 8 meV in the second, and that gain is counted. One that runs out of steps may have up to 50 meV left. The size correction (after Kumagai and Oba) uses a static permittivity of 12.9.", "VASP then ran HSE06 on one of the defect's structures and on the perfect cell, with the atoms held. Those are the states that were stable in r²SCAN or might become so, and the hybrid hasn't tested any other charge. The valence-band top is the perfect cell's highest level, moved by r²SCAN's step from its k-point to the true top, and the gap of 0.9 eV is HSE06's by our DFT code.", "Where Ag has a partly filled d or f shell, its levels are less sure, since its structures and spins are r²SCAN's, and a hybrid too can misplace such a shell.", "An electron that might trap itself beside it wasn't sought. Only the nearest neighbours are listed, so longer bonds may be left out."], "caution": "The crystal's structure or ground state is in some doubt; see the notes after the results.", "values": {"host_band_gap_eV": 0.87, "stable_charges": [0], "transition_levels": []}, "structure": {"cell": {"a": 3.788}, "sites": [["Cu", "3c", 0, 0.5, 0.5], ["N", "1b", 0.5, 0.5, 0.5]], "relaxed_in": "r²SCAN", "starting_structure": "a measured one from the Crystallography Open Database"}, "ground_state": {"method": "r²SCAN", "program": "our DFT code", "energy_above_hull_meV_per_atom": 242, "magnetic_order": "none"}, "notes_on_the_results": {"notes": ["The defect is neutral at every Fermi level, with no level found in the gap. No positive state was found to be stable in the gap. No negative state was found to be stable in the gap.", "Counting from the valence-band top, the study from r²SCAN's energies, in the same gap, has no level in the gap.", "At a charge of 0, it has 2 N at 2.09 Å, where Cu had 2 N at 1.89 Å.", "The remaining notes are on the crystal's structure and ground state.", "Learned potentials relaxed some other structures of this formula and put them higher, and DFT didn't calculate them, so one may still be lower.", "In r²SCAN, a gap as narrow as this crystal's is often half the real one, or less."]}, "run_times": {"this_property": ["Our DFT code, r²SCAN single point (4 atoms, 256 k-points): 4 s on 4 vCPUs (AMD EPYC).", "Our DFT code, HSE06 single point with band energies (4 atoms, 256 k-points, bands at 1 k-point): 12 s on 16 vCPUs (AMD EPYC).", "Our DFT code, HSE06 single point (4 atoms, 256 k-points): 6 s on 16 vCPUs (AMD EPYC).", "Our DFT code, r²SCAN single point with band energies (4 atoms, 500 k-points, bands at 4 k-points): 5 s on 4 vCPUs (AMD EPYC).", "Our DFT code, r²SCAN DFPT Γ-point phonons, permittivity and Born charges with their ground state (4 atoms, 500 k-points, 5,324-point k-mesh for the density and further k-points of its own for the field's response): 89 s on 4 vCPUs (Intel Xeon).", "pydefect, finite-size charge corrections, 10 runs: 3 s each on 4 vCPUs (AMD EPYC), summing to 30 s.", "Its runs, timed or not, include those on the perfect crystal, and the semilocal search for the defect's structures."]}}